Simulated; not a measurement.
{"molecule": "ReMe3", "what": "The cross section and rate for the ionisation of trimethylrhenium by electrons, with its polarisability, in the gas", "formula": "C3H9Re", "ligands": {"Me": "methyl"}, "about": "Each species is calculated as one molecule in vacuum, in its lowest form found. Molecules are chosen to fill series, and some have never been made.", "series": ["The ions of MMe3, in the gas", "The ions of ReX3, in the gas", "The ions of ReMeₙ, in the gas"], "method": {"structure": "The lowest form found of the neutral, a triplet, from starts that the learned potential OrbMol-v2 proposed. It was relaxed in ωB97X-D3(BJ), in PySCF.", "cross_section": "The binary-encounter-Bethe (BEB) model of Kim and Rudd (Phys. Rev. A 50, 3954), a formula with no fitted constant, on the binding and kinetic energies of Hartree–Fock orbitals from PySCF 2.15.1. Those are in def2-TZVP. The level with the largest share (97%) of the orbital that ωB97X-D3(BJ)'s ion lacks is moved to ωB97M-V's vertical ionisation energy, as is any that lies above that, and the others keep Hartree–Fock's energies, which are often too deep. The rates depend strongly on those levels, so they're rougher than the peak. It's the total over all the ions that a collision gives, but leaves out excitation followed by autoionisation. Orbitals of like energies are listed together. Atoms beyond Ne have that basis uncontracted, and SBKJC core potentials, after Huo and Kim (Chem. Phys. Lett. 319, 576). Ionisation from those cores is left out.", "on_G₀W₀'s_levels": "The same sum, on ωB97X-D3(BJ)'s orbitals in that basis, with their binding energies from PySCF's G₀W₀ (density-fitted, by analytic continuation), and with no level moved. Each estimates a band of the photoelectron spectrum, without spin–orbit coupling, though beyond about 20 eV a real band often breaks up into satellites. Levels that DFT puts deeper than 40 eV only keep DFT's energies, and are marked so. A level's make-up is Löwdin's, in the free atoms' orbitals. Each spin has levels of its own, which only roughly stand for the ion's multiplets.", "dipole_and_polarisability": "ωB97M-V without its VV10 term, in PySCF, with all electrons in x2c-TZVPPall and diffuse functions. The polarisability is the electronic part alone, from the dipole in small static fields."}, "checks_against_measurements": ["On 1 measured peak cross section of a transition metal's compound, BEB on Hartree–Fock's levels is off by 0.30 Å² (2.0%), but that is too few to judge. BEB on G₀W₀'s levels is off by 9.7%.", "The rates, and the cross sections away from the peak, aren't checked.", "On 23 measured first photoelectron bands of transition metals' compounds (mostly closed shells), G₀W₀ is off by a mean of 0.25 eV (2.6%) and at most 0.7 eV, which passes the limit of 5% that was set beforehand. Their deeper levels aren't checked.", "On 16 measured polarisabilities (of hydrides, halides, three metallocenes and OsO4), ωB97M-V is off by a mean of 0.31 Å³ (3.6%), which passes the limit of 6% that was set beforehand, as do its trends. It had no case like this one, so this counts as unchecked."], "vertical_ionisation_energy_eV": {"ωB97M-V": 6.59, "PBE0-D3(BJ)": 6.39, "r²SCAN-D4": 6.4, "B2GP-PLYP-D3(BJ)": 6.56, "CCSD(T)": 6.58}, "Hartree–Fock_orbitals_[binding_eV,kinetic_eV,electrons]": [[7.1, 36.5, 1, "moved to the ionisation energy"], [8.6, 38.5, 1], [10.0, 48.9, 2], [11.5, 36.6, 3], [11.8, 37.2, 1], [12.4, 31.0, 2], [14.5, 25.9, 2], [15.0, 25.1, 6], [15.2, 24.9, 2], [15.6, 26.6, 2], [24.9, 33.7, 5], [25.3, 32.9, 1], [55.1, 53.7, 2], [55.7, 53.4, 1], [59.1, 52.7, 3], [98.5, 39.9, 1], [101.1, 39.2, 1], [304.9, 435.9, 6]], "BEB_cross_section_Å²": {"8 eV": 0.231, "10 eV": 0.67, "12 eV": 1.38, "15 eV": 2.95, "20 eV": 6.55, "30 eV": 11.2, "50 eV": 14.7, "70 eV": 15.3, "100 eV": 14.7, "200 eV": 11.5, "500 eV": 6.7, "1000 eV": 4.05}, "its_peak": {"eV": 70, "Å²": 15.3}, "BEB_rate_coefficient_for_Maxwellian_electrons_m³_per_s": {"kT = 2 eV": {"value": 9.1e-16, "with_the_methods'_highest_and_lowest_ionisation_energies": [9.1e-16, 1e-15]}, "kT = 3 eV": {"value": 5e-15, "with_the_methods'_highest_and_lowest_ionisation_energies": [5e-15, 5.3e-15]}, "kT = 5 eV": {"value": 2.6e-14, "with_the_methods'_highest_and_lowest_ionisation_energies": [2.6e-14, 2.7e-14]}, "kT = 10 eV": {"value": 1.2e-13, "with_the_methods'_highest_and_lowest_ionisation_energies": [1.2e-13, 1.2e-13]}}, "on_G₀W₀'s_levels": {"G₀W₀_levels_[binding_eV,kinetic_eV,electrons,make-up]": [[6.2, 36.0, 1, "72% Re 5d, 22% Re 6s"], [7.1, 37.8, 1, "73% Re 5d, 21% Re 6s"], [7.8, 48.5, 2, "87% Re 5d"], [10.5, 37.7, 2, "62% C 2p, 28% Re 5d"], [10.7, 38.3, 1, "57% C 2p, 32% Re 5d"], [10.9, 38.3, 1, "56% C 2p, 32% Re 5d"], [11.5, 30.4, 2, "67% C 2p"], [13.8, 26.4, 3, "58% C 2p, 38% H 1s"], [14.1, 25.6, 7, "57% C 2p, 35% H 1s"], [14.4, 26.2, 2, "53% C 2p, 32% H 1s"], [21.9, 34.4, 6, "52% C 2s, 40% H 1s"], [49.9, 53.9, 1, "99% Re 5p", "DFT's"], [51.3, 53.4, 3, "98% Re 5p", "DFT's"], [52.5, 53.1, 2, "98% Re 5p", "DFT's"], [89.6, 40.3, 2, "96% Re 5s", "DFT's"], [279.2, 435.5, 6, "99% C 1s", "DFT's"]], "BEB_cross_section_Å²": {"8 eV": 0.513, "10 eV": 1.51, "12 eV": 2.69, "15 eV": 4.94, "20 eV": 9.08, "30 eV": 14.3, "50 eV": 17.8, "70 eV": 18.2, "100 eV": 17.3, "200 eV": 13.3, "500 eV": 7.63, "1000 eV": 4.59}, "its_peak": {"eV": 65, "Å²": 18.2}, "BEB_rate_coefficient_for_Maxwellian_electrons_m³_per_s": {"kT = 2 eV": 1.8e-15, "kT = 3 eV": 8.6e-15, "kT = 5 eV": 3.9e-14, "kT = 10 eV": 1.6e-13}, "agreement": "Its first level, at 6.17 eV, is 5% below ωB97M-V's vertical ionisation energy without its spin–orbit shift. Its peak is 19% above that on Hartree–Fock's levels, and its rate at kT = 3 eV is 72% above theirs."}, "in_ωB97M-V": {"dipole_moment_D": 0.22, "mean_polarisability_Å³": 13.7}, "atoms_in_ωB97X-D3(BJ)_Å": "Re 0.000 0.000 0.000; C -1.661 -0.783 0.884; H -1.476 -1.080 1.931; H -2.019 -1.659 0.312; H -2.455 -0.010 0.851; C 0.519 1.827 0.744; H -0.334 2.498 0.504; H 1.407 2.217 0.211; H 0.715 1.845 1.829; C 1.440 -1.323 -0.588; H 1.893 -1.963 0.184; H 0.963 -1.959 -1.367; H 2.239 -0.742 -1.089", "run_times": ["ωB97X-D3(BJ) relaxations of a neutral species, with its vibrations, and its single points in four functionals and with spin–orbit coupling, and its ions at that structure, its Hartree–Fock orbitals and its dipole in small fields, in PySCF (13 atoms): 939 s on 8 vCPUs (AMD EPYC).", "ωB97X-D3(BJ) single points of a neutral and its cation, with the neutral's Hartree–Fock orbitals and G0W0 levels, in PySCF (13 atoms): 67 s on 4 vCPUs (AMD EPYC)."]}